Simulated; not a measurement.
{"material": "amorphous Al₆₉Zr₁₆Ti₁₀Hf₅ oxide", "family": "amorphous high-κ oxides", "design": {"base": "Al", "second": "Zr", "second_percent": 16, "third": "Hf", "third_percent": 5, "fourth": "Ti", "fourth_percent": 10, "nitrogen": 0}, "nominal_atomic_percent": {"Al": 25.99, "Hf": 1.88, "O": 62.34, "Ti": 3.77, "Zr": 6.03}, "method": "One cell of this glass, which learned potentials quenched from the melt and DFT then relaxed. One cell's values scatter about the glass's. Springs kept the hot anions from pairing. So fast a quench leaves more disorder than a real glass has, and the composition may really crystallise or unmix. VASP then calculated the cells in r²SCAN+rVV10 at one k-point, without spin. A cell counts as relaxed if no force is over 0.15 eV/Å. A learned potential proposes how the ions follow a strain or a field, and directions in which it slides are pinned. That can leave one cell's modulus a fifth too high. The moduli are Voigt's averages, an upper bound. Neighbours are counted within 1.32 times the cation's usual distance to its three nearest anions, and their means are over the cations. The mean bond length averages each kind of bond's median. The formation energy is from the elements' crystals and molecules, whose runs had their own cutoff and k-meshes, with no correction. The electrons' responses are plain r²SCAN's. The spectrum is of independent electrons on a finer mesh, with the empty bands raised by HSE06's shift. Tauc's line is fitted where α is 30,000 to 200,000 per cm, and no gap is given where it ends well below the cells' lowest transitions. The index is at 633 nm, from ε∞ in a finite field, with that spectrum's dispersion.", "check_against_measurements": {"summary": "Against measurements on dense films and bulk glasses of oxides and oxynitrides, this method's mean error, and its root-mean-square error in a change, were: density 1% low and 5% (45 cases); Young's modulus 18% low and 21% (29 cases); index 1% high and 3% (34 cases); dielectric constant κ 3% low and 37% (76 cases); Tauc gap 13% low and 23% (31 cases, and 1 with no value). Over amorphous materials of all sorts, they were 1% high and 2% for 50 bond lengths, and 1% high and 13% for 53 coordination numbers. No formation energy or thermal conductivity was compared.", "properties": {"density": {"bar": "met", "least_change_taken_as_resolved": "12%"}, "Young's modulus": {"bar": "missed, with an error in a change of 21% (23% among films), against a bar of 11% and 64% for predicting no change", "least_change_taken_as_resolved": "26%"}, "refractive index": {"bar": "missed, with an error in a change of 4.1% among films, against a bar of 3.5% and 19% for predicting no change", "least_change_taken_as_resolved": "7%"}, "dielectric constant κ": {"bar": "missed, with an error in a change of 37% (45% among films), against a bar of 15% and 90% for predicting no change", "least_change_taken_as_resolved": "57%"}, "Tauc gap": {"bar": "missed, with an error in a change of 23%, against a bar of 9% and 39% for predicting no change", "least_change_taken_as_resolved": "26%"}, "mean bond length": {"bar": "missed, with an error in a change of 2.7% among films, against a bar of 2% and 22% for predicting no change", "least_change_taken_as_resolved": "4%"}, "mean coordination number": {"bar": "missed, with an error in a change of 13% (15% among films), against a bar of 10% and 69% for predicting no change", "least_change_taken_as_resolved": "17%"}}}, "atoms_in_the_cell": {"Al": 26, "Hf": 2, "O": 63, "Ti": 4, "Zr": 6}, "density_g_per_cm3": 4.04, "youngs_modulus_gpa": 153.902, "mean_coordination": 5.026, "mean_bond_length_angstrom": 1.911, "formation_energy_ev_per_atom": -3.33, "static_dielectric_constant": 10.947, "refractive_index": 1.864, "tauc_gap_ev": 4.503, "bulk_modulus_gpa": 118.315, "shear_modulus_gpa": 59.968, "electronic_dielectric_constant": 3.385, "hse06_gap_between_levels_at_gamma_ev": 4.193, "failures": [], "structure_from_the_learned_potential": {"cubic_cell_side_angstrom": 10.483, "positions_angstrom": {"Al": [[8.493, 6.587, 8.938], [0.791, 5.479, 0.39], [8.191, 8.559, 4.48], [3.04, 4.401, 2.693], [6.309, 0.317, 6.121], [10.294, 4.408, 8.024], [3.498, 1.913, 6.846], [8.908, 3.69, 10.255], [0.495, 7.625, 4.522], [7.069, 1.607, 0.519], [4.37, 8.373, 7.268], [6.922, 8.009, 6.662], [7.063, 0.364, 2.953], [4.411, 2.218, 2.055], [3.646, 6.73, 10.001], [7.669, 5.039, 1.513], [2.131, 7.208, 1.9], [0.712, 7.539, 7.7], [5.87, 4.541, 4.005], [3.501, 9.891, 0.931], [4.427, 1.709, 9.655], [1.507, 1.724, 3.145], [0.842, 8.141, 10.222], [8.984, 5.712, 5.709], [1.741, 0.122, 8.769], [5.624, 4.36, 10.226]], "Hf": [[3.89, 7.055, 4.708], [5.806, 7.468, 1.967]], "O": [[5.733, 9.532, 7.422], [4.223, 2.651, 8.222], [8.738, 1.862, 10.214], [7.321, 4.201, 3.138], [0.21, 0.821, 9.284], [2.006, 0.792, 4.585], [9.869, 0.848, 6.58], [3.181, 3.455, 6.109], [8.305, 1.406, 3.701], [0.217, 7.025, 1.213], [0.425, 8.153, 6.141], [2.595, 2.767, 2.327], [7.081, 3.427, 0.335], [2.861, 5.312, 4.161], [3.584, 0.517, 2.337], [8.566, 3.998, 5.459], [5.449, 6.233, 3.705], [7.256, 8.973, 3.024], [10.142, 9.317, 0.411], [8.116, 0.176, 1.345], [4.67, 3.703, 3.043], [1.56, 8.872, 8.643], [3.424, 8.814, 5.841], [5.113, 9.184, 0.784], [0.624, 3.328, 6.834], [8.872, 5.527, 7.487], [8.11, 10.207, 8.778], [7.306, 8.09, 0.384], [6.355, 4.237, 8.346], [0.927, 5.739, 7.454], [7.566, 9.485, 5.817], [7.236, 7.61, 8.326], [7.212, 1.696, 6.915], [10.025, 7.438, 9.043], [5.966, 0.86, 9.784], [1.933, 5.319, 1.714], [6.009, 5.624, 0.96], [9.727, 8.498, 3.638], [2.145, 8.787, 0.945], [2.008, 7.655, 3.626], [2.056, 1.024, 7.28], [5.922, 4.209, 5.787], [5.366, 7.188, 6.341], [4.503, 2.962, 0.385], [4.309, 5.259, 9.304], [9.285, 3.938, 1.607], [3.864, 6.902, 1.302], [8.392, 5.457, 10.253], [4.537, 0.839, 6.082], [0.015, 5.86, 4.787], [1.886, 6.595, 9.906], [4.522, 8.539, 3.424], [6.052, 1.47, 1.976], [0.328, 1.187, 1.983], [7.946, 7.076, 5.432], [8.881, 3.188, 8.26], [4.35, 8.027, 8.99], [5.892, 0.303, 4.317], [3.226, 6.038, 6.524], [7.947, 6.606, 2.337], [3.152, 0.462, 9.903], [0.538, 2.805, 4.295], [0.155, 4.257, 9.772]], "Ti": [[8.99, 1.112, 8.28], [0.772, 1.666, 5.953], [9.86, 0.598, 0.62], [7.433, 3.507, 6.993]], "Zr": [[9.03, 3.142, 3.522], [4.544, 4.647, 7.311], [8.873, 8.234, 1.674], [3.905, 10.245, 4.359], [1.673, 4.832, 5.763], [6.297, 9.219, 9.516]]}}, "structure_relaxed_by_dft": {"cubic_cell_side_angstrom": 10.486, "positions_angstrom": {"Al": [[8.493, 6.594, 8.946], [0.787, 5.472, 0.397], [8.196, 8.572, 4.484], [3.037, 4.395, 2.7], [6.306, 0.322, 6.12], [10.299, 4.413, 8.024], [3.498, 1.916, 6.842], [8.914, 3.689, 10.253], [0.5, 7.636, 4.519], [7.067, 1.61, 0.519], [4.369, 8.371, 7.268], [6.925, 8.018, 6.664], [7.064, 0.367, 2.953], [4.411, 2.215, 2.054], [3.645, 6.729, 10.001], [7.67, 5.032, 1.508], [2.136, 7.202, 1.9], [0.706, 7.548, 7.7], [5.875, 4.53, 4.006], [3.51, 9.88, 0.927], [4.426, 1.707, 9.651], [1.494, 1.728, 3.15], [0.841, 8.144, 10.231], [8.985, 5.72, 5.712], [1.739, 0.134, 8.774], [5.626, 4.36, 10.225]], "Hf": [[3.905, 7.053, 4.707], [5.811, 7.463, 1.971]], "O": [[5.735, 9.531, 7.424], [4.234, 2.65, 8.217], [8.728, 1.86, 10.209], [7.323, 4.194, 3.133], [0.213, 0.837, 9.297], [2.013, 0.802, 4.584], [9.872, 0.858, 6.593], [3.166, 3.455, 6.114], [8.316, 1.401, 3.708], [0.213, 7.026, 1.216], [0.43, 8.163, 6.14], [2.593, 2.76, 2.334], [7.087, 3.433, 0.332], [2.871, 5.313, 4.165], [3.61, 0.509, 2.325], [8.568, 4.003, 5.463], [5.456, 6.221, 3.704], [7.262, 8.977, 3.023], [10.144, 9.322, 0.418], [8.111, 0.183, 1.342], [4.667, 3.693, 3.055], [1.546, 8.885, 8.651], [3.432, 8.815, 5.84], [5.124, 9.172, 0.785], [0.608, 3.337, 6.823], [8.875, 5.533, 7.49], [8.118, 10.209, 8.789], [7.333, 8.091, 0.369], [6.359, 4.244, 8.344], [0.92, 5.749, 7.452], [7.565, 9.494, 5.818], [7.238, 7.612, 8.326], [7.21, 1.698, 6.92], [10.028, 7.441, 9.047], [5.964, 0.86, 9.79], [1.925, 5.312, 1.725], [6.012, 5.624, 0.954], [9.73, 8.505, 3.64], [2.148, 8.784, 0.95], [2.015, 7.658, 3.628], [2.05, 1.04, 7.29], [5.919, 4.203, 5.788], [5.373, 7.192, 6.339], [4.506, 2.96, 0.38], [4.307, 5.255, 9.306], [9.292, 3.934, 1.605], [3.864, 6.896, 1.3], [8.404, 5.457, 10.254], [4.535, 0.836, 6.086], [0.013, 5.873, 4.786], [1.883, 6.597, 9.924], [4.53, 8.536, 3.422], [6.058, 1.482, 1.979], [0.309, 1.19, 1.996], [7.952, 7.087, 5.435], [8.882, 3.191, 8.263], [4.345, 8.025, 8.99], [5.894, 0.301, 4.314], [3.227, 6.041, 6.525], [7.937, 6.605, 2.335], [3.157, 0.452, 9.9], [0.537, 2.811, 4.296], [0.16, 4.256, 9.771]], "Ti": [[8.992, 1.12, 8.285], [0.773, 1.671, 5.959], [9.855, 0.598, 0.621], [7.432, 3.507, 6.989]], "Zr": [[9.037, 3.144, 3.523], [4.542, 4.647, 7.317], [8.88, 8.227, 1.676], [3.908, 10.245, 4.355], [1.666, 4.843, 5.764], [6.305, 9.22, 9.518]]}}, "run_times": ["melt and quench on the learned potential PET-MAD-S 1.6 (with VASP's single points, to correct its pressure), 6 runs (98 to 101 atoms): 6,906 to 7,169 s each on 4 vCPUs (AMD EPYC).", "r²SCAN+rVV10 relaxation in VASP, 6 runs (98 to 101 atoms): 237 to 1,777 s each on 16 vCPUs (AMD EPYC, Intel Xeon).", "r²SCAN response to a field in VASP, 4 runs (98 to 101 atoms): 913 to 1,598 s each on 16 vCPUs (AMD EPYC).", "r²SCAN+rVV10 force constants in VASP, 4 runs (98 to 101 atoms): 616 to 815 s each on 16 vCPUs (AMD EPYC).", "r²SCAN+rVV10 elastic constants in VASP, 6 runs (98 to 101 atoms): 742 to 9,759 s each on 16 vCPUs (AMD EPYC, Intel Xeon).", "HSE06 levels in VASP, 4 runs (98 to 101 atoms): 131 to 188 s each on 16 vCPUs (AMD EPYC).", "r²SCAN optical spectrum in VASP, 4 runs (98 to 101 atoms): 466 to 999 s each on 16 vCPUs (AMD EPYC, Intel Xeon)."]}